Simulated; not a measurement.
{"formula": "ZnMnCr4Te8", "space_group": "F-43m", "property": "refractive index and optical absorption", "method": {"name": "r²SCAN+rVV10 by independent particles, moved to HSE06's gap, without excitons, local fields, phonons or spin–orbit coupling", "program": "dft", "known_error": "In our test on PbTe, whose gap spin–orbit coupling nearly closes, this method falsely made it a solar cell of 28% efficiency."}, "notes": ["In a magnet one shift for all transitions is crude, and those within an ion's own shell, which colour many such crystals, are missing. If p, d or f levels of Te form a band edge, spin–orbit coupling mixes them, which can brighten a weak or forbidden transition, though not one that parity forbids.", "Spin–orbit coupling, which is left out, may change the gap and this spectrum.", "HSE06 can open a false gap in a magnetic chalcogenide, pnictide or intermetallic compound of V, Cr, Fe, Co or Ni that is really a metal, or make a real gap far too wide: in one of our tests three times the measured one.", "The onsets share the error of HSE06's gap. In our tests on 44 magnetic insulators of 3d metals, HSE06 missed the measured gap, mostly an edge of absorption, by 0.7 eV on average, and was usually too wide.", "Coordinates of k are in the reciprocal axes of the conventional cell.", "The remaining notes are on the crystal's structure and ground state.", "r²SCAN+rVV10 can choose the wrong magnetic order, or give one to a crystal that really has none."], "caution": "Some of these results are doubtful; see the notes after them.", "structure": {"cell": {"a": 11.404}, "sites": [["Zn", "4a", 0, 0, 0], ["Mn", "4c", 0.25, 0.25, 0.25], ["Cr", "16e", 0.6251, 0.6251, 0.6251], ["Te", "16e", 0.3852, 0.3852, 0.3852], ["Te", "16e", 0.8658, 0.8658, 0.8658]], "relaxed_in": "r²SCAN+rVV10", "starting_structure": "a guess, made by putting other elements into another crystal's structure, and relaxing or resizing it with learned potentials"}, "values": {"refractive_index_at_long_wavelengths": 3.45, "electronic_permittivity": 11.9, "refractive_index_at_589_nm": 3.84, "abbe_number": null, "onset_of_direct_absorption_at_1_per_μm_eV": 1.31, "onset_above_band_gap_eV": 0.97, "onset_of_direct_absorption_at_10_per_μm_eV": 1.54, "direct_absorption_at_589_nm_per_μm": 35, "efficiency_of_an_ideal_solar_cell_0.5_μm_thick_by_direct_absorption_percent": 3.3}, "ground_state": {"method": "r²SCAN+rVV10", "program": "dft", "energy_above_hull_meV_per_atom": 0, "magnetic_order": "ferromagnetic"}, "notes_on_the_results": {"notes": ["Spin–orbit coupling takes much of r²SCAN+rVV10's gap, so this spectrum, which lacks it, may be far from the real one.", "Every transition is moved up by 0.39 eV, which makes the least direct gap 1.05 eV, as in HSE06. The band gap in HSE06 is 0.34 eV, and without phonons nothing is absorbed between the two.", "The transition across r²SCAN+rVV10's least direct gap, at a point near k = (0.58, 0, 0), is forbidden or nearly so: its Kane energy 2|p|²/m is under 0.01 eV. The first transition at that point whose mean Kane energy is 1 eV or more lies 0.54 eV higher.", "Up to 8 eV, the mean ε₂, smoothed, has peaks of 11 at 2.1 eV and 12 at 3.2 eV.", "Light of 589 nm lies above the direct gap, so the index there is the real part of a complex one, which we haven't tested and which can change fast with the wavelength. The index doesn't rise from 656 nm to 486, where it is 3.98 and 3.51, so it has no Abbe number.", "Sunlight (AM1.5G) offers 68.2 mA/cm² above the band gap of 0.34 eV, of which a film 500 nm thick on a mirror, with no reflection at its front, absorbs 38.2 by direct transitions. With only the radiative loss of a perfect absorber with that gap, a film's efficiency would be 3.3%. With so indirect a gap a real film also absorbs with a phonon's help, as silicon does, and could be far more efficient.", "The remaining notes are on the crystal's structure and ground state.", "The gap depends on the magnetic order: on the k-points of the final runs in r²SCAN+rVV10, an order with opposed spins at +14.5 meV per Mn or Cr atom has a gap about 0.4 eV wider than the given order's.", "Calculated moments can open a gap as narrow as this crystal's in one that is really a metal, as r²SCAN's do in TaSe₂, though a real gap may also be wider."]}, "run_times": {"this_property": ["HSE06 single point with band energies (14 atoms, 3×3×3 k-mesh, bands at 6 k-points, spin-polarised): 1.9 min on 16 vCPUs (AMD EPYC).", "PBEsol+U single point, 6 runs (14 atoms, 2×2×2 k-mesh, spin-polarised): 8 to 21 s each on 4 vCPUs (AMD EPYC), summing to 89 s.", "PBEsol+U search for the lowest filling of the orbitals (14 atoms, 2×2×2 k-mesh, spin-polarised, light settings): 3.2 min on 4 vCPUs (AMD EPYC).", "HSE06 single point with band energies (14 atoms, 3×3×3 k-mesh, bands at 6 k-points, spin-polarised): 4.4 min on 16 vCPUs (AMD EPYC).", "r²SCAN+rVV10 single point with independent-particle optics, 2 runs (14 atoms, 6×6×6 k-mesh, spin-polarised): 67 s (1 k-point for the optics, 47 empty bands) and 6.2 min (92 empty bands) on 16 vCPUs (AMD EPYC).", "Together these used 3.9 vCPU-hours."]}}